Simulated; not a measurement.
{"formula": "GdZnSn2", "space_group": "P4/nmm", "property": "magnetic ground state among collinear orders", "method": {"name": "r²SCAN", "program": "dft", "known_error": "On compounds whose moments are Gd's in our tests, it told rightly whether a magnet has a net moment or is an antiferromagnet in 74 of 88, and gave a net moment to 14 of the 68 antiferromagnets. Its competing phases and elements may have used one too. Put on one zero, their energies agreed within 0.13 meV per atom in nine of ten, but about one magnetic run in fifty ended in another state."}, "notes": ["The moments are spins alone, and a site's is that within a sphere whose radius is about 0.4 of its atom's shortest bond.", "The values with spin–orbit coupling rest on a further run, with no atom moved and the spins started along c. All the others leave it out.", "r²SCAN puts grey tin, the reference for Sn, about 0.1 eV per atom too far below white tin, the metal (against the real difference in Mehl et al., arXiv:2010.07168). So a metal's formation energy can be about 0.1 eV too high for each Sn atom, as our fit to measured intermetallics also finds, with a wide scatter. That changes its energy above the hull only where elemental Sn is a competing phase.", "r²SCAN can choose the wrong magnetic order in a metal."], "caution": "Some of these results are doubtful; see the notes after them.", "structure": {"origin_choice": 2, "cell": {"a": 4.356, "c": 9.943}, "sites": [["Gd", "2c", 0.25, 0.25, 0.2481], ["Zn", "2a", 0.75, 0.25, 0], ["Sn", "2b", 0.75, 0.25, 0.5], ["Sn", "2c", 0.25, 0.25, 0.825]], "relaxed_in": "r²SCAN", "starting_structure": "a calculated one from the Open Quantum Materials Database"}, "values": {"magnetic_order": "antiferromagnetic", "kind_of_order_is_decided_in_this_method": true, "net_moment_μB_per_formula_unit": 0.0, "site_moments_μB": {"Gd": [7.16, -7.16]}, "with_spin_orbit": {"sizes_of_spin_moments_μB": {"Gd": 7.12}}, "without_it_on_the_same_k_points": {"sizes_of_spin_moments_μB": {"Gd": 7.15}}, "list_of_orders": [{"order": "spins opposed in none of the Gd–Gd pairs at 4.36 Å, none at 5.82 Å and all at 5.86 Å", "energy_meV_per_magnetic_atom": -12.2}, {"order": "the ground state's order (spins opposed in all of the Gd–Gd pairs at 4.36 Å, half at 5.82 Å and half at 5.86 Å)", "energy_meV_per_magnetic_atom": -7.0}, {"order": "spins opposed in half of the Gd–Gd pairs at 4.36 Å, half at 5.82 Å and half at 5.86 Å", "energy_meV_per_magnetic_atom": -5.2}, {"order": "spins opposed in none of the Gd–Gd pairs at 4.36 Å, all at 5.82 Å and none at 5.86 Å", "energy_meV_per_magnetic_atom": -0.9}, {"order": "parallel spins", "energy_meV_per_magnetic_atom": 0}]}, "ground_state": {"method": "r²SCAN", "program": "dft", "energy_above_hull_meV_per_atom": 23}, "notes_on_the_results": {"notes": ["By their coarse meshes of k-points, the list's energies can be several meV off.", "Spins are opposed in all of the Gd–Gd pairs at 4.36 Å and in half at 5.82 Å. The spins form alternating (110) layers, 3.1 Å apart.", "This is the lowest state found from six collinear starts. The list's distances and energies, per Gd, are from rougher runs with fewer k-points, on the structure relaxed from parallel spins. With the two compared states relaxed and with the full k-points, this state lies 9.8 meV per Gd below parallel spins. The order that is lowest in the list ends 0.6 meV per Gd above this one. The list leaves out further states, from −0.3 up."]}}